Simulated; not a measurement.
{"formula": "MgAg7In4", "space_group": "P-1", "property": "relaxed structure and formation energy", "method": {"name": "r²SCAN", "program": "dft", "known_error": "On alloys and other crystals with few anions or none in our tests, it missed measured formation enthalpies by 0.05 eV per atom and volumes by 1.5% on average. Its competing phases and elements may have used any of our builds. Put on one zero, their energies agreed within 0.13 meV per atom in nine of ten, but about one magnetic run in fifty ended in another state."}, "notes": ["A learned potential took the relaxation's first steps, and DFT finished it. No distortion of lower symmetry was looked for, except any that an order of spins or orbitals brings, so the crystal may be unstable against one.", "The hull is built from a list of measured and predicted phases of these elements, in the same method. Most of those were relaxed by a learned potential and then loosely by DFT, which in a few left the potential's cell as it was.", "In our tests the cohesive energies of 22 transition metals missed by 0.4 eV per atom on average, and a compound carries its elements' errors in proportion.", "The states at the Fermi level are averaged over about 0.1 eV.", "A label such as Ag1 counts that element's sites, in the structure's order.", "The formation energy is relative to hcp Mg, fcc Ag and tetragonal In.", "Our list of phases has no other structure of this formula, so none was compared."], "structure": {"cell": {"a": 5.312, "b": 5.54, "c": 8.334, "alpha": 91.1, "beta": 99.41, "gamma": 95.4}, "sites": [["Mg", "1a", 0, 0, 0], ["Ag", "1c", 0, 0.5, 0], ["Ag", "2i", 0.2007, 0.2477, 0.3106], ["Ag", "2i", 0.2619, 0.8963, 0.5615], ["Ag", "2i", 0.4504, 0.7449, 0.9033], ["In", "2i", 0.1368, 0.3952, 0.6593], ["In", "2i", 0.3762, 0.777, 0.2329]], "relaxed_in": "r²SCAN", "before_relaxation": {"source": "a calculated one from the Alexandria database", "space_group": "P-1", "cell": {"a": 5.405, "b": 5.578, "c": 8.385, "alpha": 92.08, "beta": 99.12, "gamma": 95.61}, "sites": [["Mg", "1a", 0, 0, 0], ["Ag", "1c", 0, 0.5, 0], ["Ag", "2i", 0.2089, 0.2534, 0.3165], ["Ag", "2i", 0.2594, 0.8932, 0.5621], ["Ag", "2i", 0.4533, 0.7484, 0.9057], ["In", "2i", 0.1404, 0.396, 0.6636], ["In", "2i", 0.3751, 0.7773, 0.2342]]}}, "values": {"formation_energy_eV_per_atom": -0.024, "energy_above_hull_meV_per_atom": 67, "cohesive_energy_eV_per_atom": 2.64, "band_gap_eV": 0.0, "states_at_fermi_level_per_eV_per_atom": 0.23, "unenhanced_sommerfeld_coefficient_mJ_per_K2_per_mol_of_atoms": 0.55, "density_g_per_cm3": 8.54, "volume_Å3_per_atom": 20.06, "magnetic_order": "none", "dimensions_of_bonding": 3, "is_polar": false, "nearest_neighbours_Å": {"Ag–Ag": 2.77, "Mg–Ag": 2.77, "Ag–In": 2.83}, "neighbours": {"Mg": "8 Ag (2 at 2.77, 2 at 2.90 and 4 at 3.10 Å) and 2 In at 2.93 Å", "Ag1": "2 Mg at 2.77 Å, 4 In (2 at 2.86 and 2 at 3.10 Å) and 6 Ag (2 at 2.88, 2 at 3.05 and 2 at 3.32 Å)", "Ag2": "5 Ag at 2.77 to 3.06 Å, 4 In at 2.83 to 3.10 Å and 1 Mg at 2.90 Å", "Ag3": "5 In at 2.84 to 3.03 Å and 6 Ag at 2.88 to 3.14 Å", "Ag4": "6 Ag at 2.77 to 3.32 Å, 4 In at 2.84 to 3.35 Å and 2 Mg at 3.10 Å", "In1": "7 Ag at 2.83 to 3.10 Å and 3 In (1 at 2.85, 1 at 3.08 and 1 at 3.11 Å)", "In2": "8 Ag at 2.84 to 3.35 Å, 2 In at 2.85 and 3.08 Å and 1 Mg at 2.93 Å"}, "lowest_mixture_of_other_formulas": [{"formula": "Ag3In", "space_group": "Pmmn", "share_of_atoms": 0.467, "formation_energy_eV_per_atom": -0.054, "structure_is_by_analogy": true}, {"formula": "MgAg2In", "space_group": "Fm-3m", "share_of_atoms": 0.333, "formation_energy_eV_per_atom": -0.159, "structure_is_from": "the Materials Project"}, {"formula": "AgIn2", "space_group": "Fm-3m", "share_of_atoms": 0.2, "formation_energy_eV_per_atom": -0.066, "structure_is_by_analogy": true}], "energy_above_that_mixture_meV_per_atom": 67}, "notes_on_the_results": {"notes": ["The AgIn₂ in the mixture lies 19 meV per atom below a measured form, which is in space group I4/mcm (COD 1509415).", "No lower state came from starting with parallel spins."]}, "run_times": {"relaxation_and_ground_state": ["The learned potential PET-MAD, first guess at the structure, which DFT may not use (12 atoms): 11 s on 4 vCPUs (AMD EPYC).", "r²SCAN single point (12 atoms, 40 k-points, spin-polarised): 26 s on 4 vCPUs (Intel Xeon).", "r²SCAN single point, 4 runs (12 atoms): from 5 s (140 k-points, light settings) to 22 s (140 k-points, spin-polarised, light settings) on 16 vCPUs, summing to 51 s.", "r²SCAN relaxation, 2 runs (12 atoms): 17 s (168 k-points, 6 steps) and 24 s (400 k-points, 5 steps) on 16 vCPUs (AMD EPYC).", "r²SCAN single point with band energies (12 atoms, 192 k-points, bands at 511 k-points): 37 s on 16 vCPUs (AMD EPYC).", "Together these used 37 vCPU-minutes."]}}